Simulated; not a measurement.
{"step": "N(CH3)2* → CH3NCH2* + H*", "face": "γ-TiAl(110)", "about": "Part of a network of reactions for the thermal atomic layer deposition of TiAl on itself. The slab was cut from the crystal at rev-vdW-DF2's lattice (a = 2.808, c = 4.064 Å), and is 8.4 Å thick, with its lowest 57% of atoms held and Al outermost. Its indices are those of the usual four-atom cell, whose a is √2 times that one. In rev-vdW-DF2 it had the lowest surface energy, by only 1 to 3%, of 8 endings of 5 low-index faces that aren't polar, each in its smallest cell, at chemical potentials midway between those of the film's equilibria with its two neighbouring solids. In rev-vdW-DF2's tests of this slab with Cl, CO and an adatom, a finer k-mesh than the energies' moved an energy of adsorption by up to 0.02 eV (1.3%), a wider cell (where the site was the same) by 0.02 eV (1.4%), and more held layers by 0.09 eV (6.0%), where the percentages are of those energies' mean size. The film is taken to be this form of the crystal, though it may grow in another, or be amorphous. The clean slab has no moment in rev-vdW-DF2, but r²SCAN+rVV10 has a magnetic state that is 5 meV an atom lower, which isn't used.", "method": "Plane-wave PAW DFT in our DFT code. rev-vdW-DF2 made the structures and vibrations, from starts that learned potentials proposed, and r²SCAN+rVV10, optB88-vdW and RPBE are single points on those structures. optB88-vdW is close kin to rev-vdW-DF2, so their agreement shows little, and RPBE has no dispersion, so it binds large fragments too weakly. A star marks what is adsorbed. Each fragment is alone in its cell on a clean face, where a film that grows is crowded and rough. Energies are electronic, with no zero-point energy unless they say so. The slab is Al48Ti36, with its lowest 48 atoms held, in a cell of 1.37 nm² by 25 Å, with a dipole correction. Its k-mesh is 2×2 shifted for structures and 3×3 for energies, which are extrapolated from a Gaussian smearing of 0.2 eV. Each energy had a search for lower electronic states. rev-vdW-DF2's also tested for a magnet, and the other methods have spin only where it found one. Wavenumbers are with the slab held still, so by the reduced mass the stretch of a bond to one of its atoms is too low, by up to about half where that atom is much the lighter. Reactants and products are each at their lowest found, and apart, from runs that aren't among those timed here. Atoms count as bonded within 1.22 times the sum of their covalent radii plus 0.1 Å, and hollows of different stacking aren't told apart.", "search": "The learned potential PET-MAD began 18 scans and 40 guesses with the bonds half made, and refined the lowest, which it also tried at 24 other places. Another learned potential climbed from 32 copies of the lowest tops. DFT tried 2 of the lowest paths, and a lower one may exist. Moves between sites and conformers are taken to be faster than the step. One calculator jumped between all these structures, which is the likely cause of any warning on its trajectory's energy.", "known_errors": ["Against 15 barriers of small molecules on Ru, Rh, Ir and NiAl, derived from measurements (three are those of functionals that match molecular beams, one of them RPBE), the mean absolute error was 0.41 eV (46% of the mean size) in rev-vdW-DF2, 0.50 (55%) in r²SCAN+rVV10, 0.35 (39%) in optB88-vdW and 0.16 (18%) in RPBE. On average rev-vdW-DF2 put the 7 from the gas 0.56 eV (77%) too low, the 5 splittings on the surface 0.29 eV (31%) too low and the 3 recombinations 0.28 eV (22%) too high. In rev-vdW-DF2, 29 differences between them of over 0.2 eV (0.87 on average) were 58% off, and 86% had the right sign. So rev-vdW-DF2 missed our pass mark (0.2 eV and 25%, with differences under 50% off and 85% right in sign). RPBE met it. Trends between faces are barely tested. No measured case had a halogen, a precursor or a large ligand, or was on Mo or a silicide.", "A random 162 steps were searched again on PET-MAD alone, about three times as hard and from another seed. In rev-vdW-DF2 its top was over 0.1 eV lower (about 14% of a typical barrier) in 24, and that much higher in 11. Only 10 of the lower ones were converged saddles that lead to the products, and those were at most 0.5 eV lower.", "As a test of the program alone, VASP made r²SCAN+rVV10 single points on the same structures for 1099 steps of smaller fragments without spin. Its barriers differed from our DFT code's by a mean 0.004 eV (0.6% of their mean size), and by at most 0.03."], "outcome": "The top is a saddle that was converged on DFT's forces, with a negative curvature along its mode. DFT relaxations from its two sides gave the structures before and after it. Those could stop at 0.05 eV/Å, so either may be a shelf and no true minimum.", "top_above_the_reactants_eV": {"rev-vdW-DF2": 1.21, "r²SCAN+rVV10": 1.27, "optB88-vdW": 1.28, "RPBE": 1.42, "range": "0.21 eV, 16% of their mean size (0.07 eV without RPBE)"}, "reaction_energy_eV": {"rev-vdW-DF2": 0.08, "r²SCAN+rVV10": 0.04, "optB88-vdW": 0.16, "RPBE": 0.51, "range": "0.47 eV, 238% of their mean size (0.12 eV without RPBE)", "signs": "agree"}, "rates": {"about": "By transition-state theory, at kT/h over the highest in free energy of the top and the two sides, with no tunnelling, diffusion or count of equivalent paths. Where two fragments meet, a constant is per site, and is to be multiplied by both coverages. The adsorbate's atoms vibrate harmonically on a rigid slab, with imaginary modes and those under 50 cm⁻¹ raised to that, which understates the entropy of what is loosely bound.", "°C": [200, 300, 400], "forward": {"rev-vdW-DF2_zero_point_change_to_the_top_eV": -0.2, "rev-vdW-DF2_prefactor_over_the_top_at_300_°C_per_s": "4.7e+12", "log10_rate_constant_per_s": {"rev-vdW-DF2": [1.8, 3.8, 5.2], "r²SCAN+rVV10": [1.1, 3.2, 4.7], "optB88-vdW": [1.1, 3.2, 4.6], "RPBE": [-0.4, 1.9, 3.6], "range": [2.2, 1.9, 1.6], "range_without_RPBE": [0.7, 0.6, 0.6]}}, "backward": {"rev-vdW-DF2_zero_point_change_to_the_top_eV": -0.02, "rev-vdW-DF2_prefactor_over_the_top_at_300_°C_per_s": "2.9e+13", "log10_rate_constant_per_s": {"rev-vdW-DF2": [1.6, 3.7, 5.2], "r²SCAN+rVV10": [0.5, 2.8, 4.5], "optB88-vdW": [1.7, 3.9, 5.4], "RPBE": [3.9, 5.6, 6.9], "range": [3.4, 2.8, 2.4], "range_without_RPBE": [1.2, 1.1, 0.9]}}}, "in_rev-vdW-DF2": {"apart": {"N(CH3)2*": "N to 2 Al", "CH3NCH2*": "C to 1 Al and 2 Ti; H to 1 Ti; N to 1 Al and 1 Ti", "H*": "H to 1 Al and 2 Ti"}, "along_the_path": {"before": {"eV_against_the_top_on_the_structures_mesh": -1.22, "parting_C6–H8_Å": 1.1, "bonded": "N to 2 Al"}, "top": {"eV_against_the_top_on_the_structures_mesh": 0.0, "parting_C6–H8_Å": 1.54, "bonded": "N to 2 Al; C to 1 Ti; H to 1 Ti"}, "after": {"eV_against_the_top_on_the_structures_mesh": -0.71, "parting_C6–H8_Å": 2.59, "bonded": "N to 2 Al; C to 1 Al and 1 Ti; H to 1 Al and 2 Ti"}}, "at_the_top": {"bonds_to_the_slab_Å": {"N5–Al(s)": [1.97, 1.99], "C6–Ti(s)": [2.6], "H8–Ti(s)": [1.85]}, "own_bonds_Å": {"C1–H2": 1.1, "C1–H3": 1.1, "C1–H4": 1.1, "C1–N5": 1.48, "N5–C6": 1.47, "C6–H7": 1.11, "C6–H9": 1.1}, "bader_charge_e": -1.57, "bader_charges_e": {"C1": 0.29, "H2": 0.01, "H3": 0.01, "H4": 0.01, "N5": -1.54, "C6": 0.05, "H7": -0.0, "H8": -0.4, "H9": -0.0}, "work_function_eV": {"clean": 4.29, "with_it": 3.93}, "d_band_centre_of_the_bonded_atoms_when_clean_eV": 1.13, "largest_move_of_a_slab_atom_Å": 0.26, "wavenumbers_cm-1": "1159i 125 141 192 226 236 303 413 439 499 691 876 1035 1064 1091 1150 1166 1384 1409 1430 1447 1577 2866 2912 2953 2975 2999", "structure_Å": "C1 0.00 0.00 2.61; H2 0.31 -0.88 3.20; H3 -1.09 -0.05 2.43; H4 0.23 0.91 3.19; N5 0.70 0.03 1.30; C6 2.16 0.13 1.40; H7 2.46 0.94 2.10; H8 2.63 1.12 0.32; H9 2.63 -0.80 1.74; Al(s) 0.44 -1.46 0.02; Al(s) 0.30 1.48 0.03; Ti(s) 2.71 -0.01 -1.14"}}, "run_times": ["a search for a fragment's poses with the learned potential PET-MAD (93 atoms): 664 s on 16 vCPUs (AMD EPYC).", "a search for a step's saddles with the learned potential PET-MAD (93 atoms): 1,014 s on 16 vCPUs (AMD EPYC).", "rev-vdW-DF2 search for a saddle and its ends in our DFT code, with the learned potential PET-MAD choosing the steps, 2 runs (93 atoms): 153 to 898 s each on 16 vCPUs (AMD EPYC, Intel Xeon).", "rev-vdW-DF2 relaxation of a slab in our DFT code (84 atoms): 24 s on 16 vCPUs (AMD EPYC).", "rev-vdW-DF2 single point on a slab in our DFT code, with a search for lower electronic states, 3 runs (84 to 93 atoms): 22 to 305 s each on 16 vCPUs (AMD EPYC).", "r²SCAN+rVV10 single point on a slab in our DFT code, with a search for lower electronic states, 2 runs (84 to 93 atoms): 85 to 169 s each on 16 vCPUs (AMD EPYC).", "optB88-vdW single point on a slab in our DFT code, with a search for lower electronic states, 2 runs (84 to 93 atoms): 35 to 176 s each on 16 vCPUs (AMD EPYC, Intel Xeon).", "RPBE single point on a slab in our DFT code, with a search for lower electronic states, 2 runs (84 to 93 atoms): 26 to 101 s each on 16 vCPUs (AMD EPYC, Intel Xeon).", "searches for saddles and their ends with a learned potential, and not DFT (93 atoms): 27 s on one shared H100.", "rev-vdW-DF2 force constants of an adsorbate by finite differences in our DFT code, 2 runs (93 atoms): 472 to 736 s each on 16 vCPUs (AMD EPYC, Intel Xeon)."]}